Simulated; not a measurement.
{"material": "Yb₃Si₅ on diamond(001)", "family": "contacts to diamond", "design": {"semiconductor": "diamond", "face": "(001)", "contact": "Yb3Si5", "termination": null}, "name": "Yb₃Si₅ on diamond(001)", "semiconductor": "diamond", "semiconductor_face": "(001)", "contact": "Yb3Si5", "contact_structure": "AlB₂ type with ordered vacancies", "contact_space_group": "P-62m", "spin": "none, so any magnetic order is left out", "terminating_element": null, "segregated_element": null, "method": "Periodic cells of alternating semiconductor and contact, each with two interfaces and its own orientation of the contact, which takes the strain. The learned potential PET-MAD chose each cell's endings and arrangement. Our DFT code then relaxed all but the semiconductor's middle in r²SCAN (PAW, 480 eV). A barrier joins r²SCAN's Fermi level to the bulk's HSE06 band edges through the electrostatic potential in that middle, with spin–orbit coupling in the valence edge. It and the interface energy are means of the cell's two interfaces. The interface energy is against the bulk semiconductor and the strained contact, whose strain energy is r²SCAN's, at the chemical potentials given, which are in the middle of any range that is left free, and against the pure element for any added atoms. What any stress in that crystal adds to their difference is taken out. The comparison with measurements doesn't test that strain energy. The interface energy with no reservoir has each cell at the potentials that favour it least, of those that the two crystals allow. A relaxation has settled once its forces are under 0.12 eV/Å and the next step promises under 0.03 eV, or once they are under 0.35 eV/Å and two steps have gained under 0.03 eV.", "check_against_measurements": {"summary": "This method failed its comparison with measurements on such contacts. Against published hole barriers of 38 contacts on bare or terminated diamond, it was 0.62 eV off (root mean square), and 0.31 eV too high on average. The difference between two contacts or terminations was 0.66 eV off, which ties with the 0.67 eV of predicting none. Compounds and interface energies are unchecked. That comparison came before terminated faces were made to keep their order, and a rerun of most of those cases was no better. The calculated gap is 5.30 eV, against a measured 5.47 (as quoted by Baumann and Nemanich, Journal of Applied Physics 83, 2072, 1998). So these values are this method's, and aren't known to be a real contact's.", "properties": {}}, "notes": ["with one cell, the barrier is that of the arrangement found, and another search could give a different one", "every interface is clean and at 0 K; the search lets the outer 3 to 4 Å of each crystal mix, which for a reactive metal can take up most or all of the contact, as that may be only 11 Å thick", "the search is short and can miss the lowest arrangement, and the barriers have no image lowering or band bending", "the k-mesh is shifted to leave out the zone's centre, so states at a band's very edge aren't sampled; a negative barrier means that the Fermi level lies in the band, and its size is rough", "VASP supplied the band edges' small steps from the k-mesh to the true extrema, and the spin–orbit shift"], "caution": "Some of these results are doubtful; see the notes after them.", "electron_barrier_eV": 4.49, "hole_barrier_eV": 0.8, "hse06_band_gap_eV": 5.3, "interface_energy_J_per_m2": 3.95, "interface_energy_with_no_reservoir_J_per_m2": 3.98, "values_are": "means over the cells", "cells_without_a_result": 0, "barrier_standard_error_eV": 0.14, "barrier_standard_error_is": "from the 0.14 eV by which such a contact's cells usually scatter", "chemical_potentials_against_the_elements_eV": {"C": 0.0, "Yb": -0.79, "Si": -0.47}, "cells": [{"contact_face": "(10-11)", "contact_strains_percent": [6.9, 0.5], "area_angstrom2": 50.7, "formula": "C182Si22Yb13", "electron_barrier_eV": 4.49, "hole_barrier_eV": 0.8, "interface_energy_J_per_m2": 3.95, "rough_electron_barriers_at_the_semiconductors_upper_and_lower_faces_from_the_field_in_its_middle_eV": [4.55, 4.44], "k_mesh": [4, 4, 1], "largest_force_eV_per_angstrom": 0.288, "relaxation_settled": false, "thickest_mixed_layer_angstrom": 0.0, "contact_atoms": 35, "contact_atoms_over_3.6_angstrom_from_the_semiconductors": 20, "structure_from_the_learned_potential": {"lattice_angstrom": [[-5.035, 5.035, 0.0], [-2.518, -7.553, 0.0], [-1.55, 4.612, 36.746]], "species": ["Yb", "Si", "Yb", "Si", "Si", "Si", "Yb", "Si", "C", "C", "C", "C", "C", "C", "C", "C", "C", "C", "C", "C", "C", "C", "C", "C", "C", "C", "C", "C", "C", "C", "C", "C", "C", "C", "C", "C", "C", "C", "C", "C", "C", "C", "C", "C", "C", "C", "C", "C", "C", "C", "C", "C", "C", "C", "C", "C", "C", "C", "C", "C", "C", "C", "C", "C", "C", "C", "C", "C", "C", "C", "C", "C", "C", "C", "C", "C", "C", "C", "C", "C", "C", "C", "C", "C", "C", "C", "C", "C", "C", "C", "C", "C", "C", "C", "C", "C", "C", "C", "C", "C", "C", "C", "C", "C", "C", "C", "C", "C", "C", "C", "C", "C", "C", "C", "C", "C", "C", "C", "C", "C", "C", "C", "C", "C", "C", "C", "C", "C", "C", "C", "C", "C", "C", "C", "C", "C", "C", "C", "C", "C", "C", "C", "C", "C", "C", "C", "C", "C", "C", "C", "C", "C", "C", "C", "C", "C", "C", "C", "C", "C", "C", "C", "C", "C", "C", "C", "C", "C", "C", "C", "C", "C", "C", "C", "C", "C", "C", "C", "C", "C", "C", "C", "C", "C", "C", "C", "C", "C", "C", "C", "Si", "Si", "Si", "Yb", "Yb", "Si", "Yb", "Si", "Yb", "Si", "Si", "Yb", "Si", "Si", "Yb", "Si", "Yb", "Si", "Si", "Yb", "Si", "Si", "Yb", "Si", "Yb", "Si", "Si"], "cartesian_positions_angstrom": [[-3.37, 3.252, -13.47], [-1.118, -2.854, -13.055], [-2.283, -5.645, -12.363], [-0.917, -0.765, -12.023], [-2.565, 0.97, -11.577], [-4.886, 0.694, -11.488], [-3.706, -2.25, -11.143], [-5.318, 3.386, -10.024], [-5.072, 1.488, -9.778], [-2.519, 1.705, -9.77], [-5.05, -4.181, -9.769], [-2.52, -4.269, -9.696], [-2.511, -5.779, -9.59], [-3.777, 3.745, -8.951], [-3.783, 1.348, -8.934], [-3.819, -6.203, -8.912], [-3.788, -3.878, -8.922], [-6.312, 1.207, -8.908], [-3.316, -1.26, -8.863], [-6.448, -1.179, -8.834], [-1.68, -1.292, -8.807], [-6.295, -2.501, -8.113], [-3.705, 0.008, -8.066], [-3.726, -2.529, -8.064], [-1.308, 0.028, -8.046], [-6.19, 0.003, -7.981], [-1.352, -2.557, -7.963], [-3.82, 2.536, -7.967], [-3.792, -5.032, -7.914], [-5.026, -2.495, -7.191], [-0.017, -0.012, -7.167], [-4.98, -0.01, -7.13], [-5.069, 2.515, -7.109], [-2.513, 0.06, -7.095], [-2.539, 2.532, -7.077], [-2.514, -5.032, -7.079], [-2.54, -2.578, -7.064], [-5.019, -1.266, -6.259], [-5.055, 3.779, -6.246], [-5.044, -3.754, -6.241], [-5.031, 1.252, -6.222], [-2.507, -6.301, -6.24], [-2.527, -1.259, -6.222], [-2.526, 1.281, -6.195], [-2.525, -3.797, -6.184], [-6.285, -1.268, -5.35], [-6.304, -3.76, -5.354], [-1.264, -1.257, -5.344], [-3.783, -1.262, -5.346], [-6.294, 1.245, -5.323], [-3.791, -3.78, -5.325], [-3.773, -6.295, -5.334], [-3.78, 1.267, -5.326], [-1.254, -2.518, -4.449], [-6.292, -2.519, -4.453], [-3.778, 2.528, -4.454], [-1.261, -0.002, -4.449], [-6.288, -0.007, -4.449], [-3.781, -0.0, -4.452], [-3.778, -2.517, -4.449], [-3.78, -5.039, -4.442], [-2.518, -5.036, -3.561], [-2.518, -2.518, -3.561], [-2.518, 0.0, -3.561], [-5.036, -2.518, -3.561], [-5.036, 0.0, -3.561], [-5.036, 2.518, -3.561], [-2.518, -7.553, -3.561], [-5.036, -5.036, -3.561], [-2.518, -3.777, -2.67], [-2.518, -1.259, -2.67], [-2.518, 1.259, -2.67], [-5.036, -1.259, -2.67], [-5.036, 1.259, -2.67], [-5.036, 3.777, -2.67], [-2.518, -6.294, -2.67], [-5.036, -3.777, -2.67], [-6.294, -1.259, -1.78], [-6.294, 1.259, -1.78], [-1.259, -1.259, -1.78], [-3.777, -3.777, -1.78], [-3.777, -1.259, -1.78], [-3.777, 1.259, -1.78], [-6.294, -3.777, -1.78], [-1.259, 1.259, -1.78], [-6.294, 0.0, -0.89], [-1.259, -2.518, -0.89], [-1.259, 0.0, -0.89], [-3.777, -2.518, -0.89], [-3.777, 0.0, -0.89], [-3.777, 2.518, -0.89], [-6.294, -2.518, -0.89], [-3.777, -5.036, -0.89], [-5.036, -2.518, 0.0], [-5.036, 0.0, 0.0], [-5.036, 2.518, 0.0], [-2.518, -5.036, 0.0], [-2.518, -2.518, 0.0], [-2.518, 0.0, 0.0], [-5.036, -5.036, 0.0], [-2.518, -7.553, 0.0], [-5.036, -1.259, 0.89], [-5.036, 1.259, 0.89], [-5.036, 3.777, 0.89], [-2.518, -3.777, 0.89], [-2.518, -1.259, 0.89], [-2.518, 1.259, 0.89], [-5.036, -3.777, 0.89], [-2.518, -6.294, 0.89], [-3.777, -3.777, 1.78], [-3.777, -1.259, 1.78], [-3.777, 1.259, 1.78], [-6.294, -1.259, 1.78], [-6.294, 1.259, 1.78], [-1.259, -1.259, 1.78], [-1.259, 1.259, 1.78], [-6.294, -3.777, 1.78], [-3.777, -2.518, 2.67], [-3.777, 0.0, 2.67], [-3.777, 2.518, 2.67], [-6.294, 0.0, 2.67], [-1.259, -2.518, 2.67], [-1.259, 0.0, 2.67], [-3.777, -5.036, 2.67], [-6.294, -2.518, 2.67], [-2.518, -5.036, 3.561], [-2.518, -2.518, 3.561], [-2.518, 0.0, 3.561], [-5.036, -2.518, 3.561], [-5.036, 0.0, 3.561], [-5.036, 2.518, 3.561], [-2.518, -7.553, 3.561], [-5.036, -5.036, 3.561], [-2.516, -1.255, 4.448], [-5.042, 3.772, 4.445], [-5.041, 1.26, 4.453], [-2.515, -6.296, 4.446], [-2.521, -3.777, 4.451], [-2.513, 1.259, 4.445], [-5.037, -1.258, 4.448], [-5.032, -3.775, 4.447], [-3.783, 3.776, 5.322], [-3.77, -1.259, 5.329], [-6.304, -1.244, 5.335], [-3.775, 1.254, 5.327], [-3.77, -3.777, 5.336], [-1.272, -3.772, 5.348], [-1.249, 1.25, 5.339], [-1.26, -1.269, 5.345], [-6.315, -2.506, 6.206], [-3.781, 2.513, 6.216], [-3.78, -0.005, 6.217], [-3.766, -2.516, 6.218], [-3.767, -5.046, 6.227], [-6.311, 0.015, 6.242], [-1.263, -0.014, 6.24], [-1.266, -2.516, 6.246], [-5.04, -2.51, 7.041], [-2.508, 2.491, 7.086], [-5.042, 0.015, 7.094], [-2.527, -0.041, 7.117], [-5.048, 2.532, 7.114], [-2.527, -7.54, 7.153], [-2.524, -5.037, 7.17], [-2.518, -2.537, 7.172], [-5.029, -3.764, 7.872], [-5.049, -1.262, 7.923], [-2.529, 1.17, 7.982], [-5.032, 1.307, 7.988], [-5.035, 3.783, 8.024], [-2.542, -1.278, 8.067], [-2.513, -6.262, 8.083], [-2.53, -3.801, 8.099], [-6.201, -3.774, 8.779], [-3.783, 1.25, 8.863], [-3.892, -1.266, 8.9], [-3.9, -3.788, 8.911], [-6.21, -1.244, 8.914], [-1.299, 1.258, 8.967], [-1.263, -1.26, 8.996], [-6.23, 1.239, 9.003], [-3.38, 2.536, 9.63], [-4.298, -5.022, 9.695], [-6.096, -2.551, 9.682], [-4.176, 0.005, 9.736], [-4.152, -2.528, 9.766], [-5.854, -0.031, 9.802], [-1.206, -2.524, 9.896], [-1.159, -0.004, 9.914], [-7.229, -2.749, 10.748], [-4.649, 2.898, 10.964], [-2.847, -0.078, 11.136], [-2.698, -2.483, 11.15], [-2.938, -5.582, 11.654], [-5.251, -2.635, 12.522], [-3.445, 1.806, 12.702], [-1.19, -3.557, 13.894], [-2.266, -6.451, 14.462], [-2.552, 0.107, 14.976], [-3.754, -2.746, 15.515], [-5.378, -1.016, 15.657], [-3.969, 3.69, 16.144], [-1.749, -2.495, 16.771], [-4.972, 0.952, 16.893], [-2.903, -5.266, 17.322], [-1.53, -0.473, 17.933], [-4.267, -1.6, 18.563], [-5.442, -4.526, 19.022], [-7.049, -2.74, 19.053], [-5.69, 1.999, 19.73], [-3.462, -4.181, 20.256], [-6.777, -0.789, 20.361], [-2.104, 0.563, 20.863], [-3.14, -2.2, 21.448], [-5.994, -3.285, 21.978], [-4.665, 1.295, 22.549], [-1.182, -1.864, 22.72]]}, "structure_relaxed_in_r2scan": {"lattice_angstrom": [[-5.035, 5.035, 0.0], [-2.518, -7.553, 0.0], [-1.133, 4.442, 35.445]], "species": ["Yb", "Si", "Yb", "Si", "Si", "Si", "Yb", "Si", "C", "C", "C", "C", "C", "C", "C", "C", "C", "C", "C", "C", "C", "C", "C", "C", "C", "C", "C", "C", "C", "C", "C", "C", "C", "C", "C", "C", "C", "C", "C", "C", "C", "C", "C", "C", "C", "C", "C", "C", "C", "C", "C", "C", "C", "C", "C", "C", "C", "C", "C", "C", "C", "C", "C", "C", "C", "C", "C", "C", "C", "C", "C", "C", "C", "C", "C", "C", "C", "C", "C", "C", "C", "C", "C", "C", "C", "C", "C", "C", "C", "C", "C", "C", "C", "C", "C", "C", "C", "C", "C", "C", "C", "C", "C", "C", "C", "C", "C", "C", "C", "C", "C", "C", "C", "C", "C", "C", "C", "C", "C", "C", "C", "C", "C", "C", "C", "C", "C", "C", "C", "C", "C", "C", "C", "C", "C", "C", "C", "C", "C", "C", "C", "C", "C", "C", "C", "C", "C", "C", "C", "C", "C", "C", "C", "C", "C", "C", "C", "C", "C", "C", "C", "C", "C", "C", "C", "C", "C", "C", "C", "C", "C", "C", "C", "C", "C", "C", "C", "C", "C", "C", "C", "C", "C", "C", "C", "C", "C", "C", "C", "C", "Si", "Si", "Si", "Yb", "Yb", "Si", "Yb", "Si", "Yb", "Si", "Si", "Yb", "Si", "Si", "Yb", "Si", "Yb", "Si", "Si", "Yb", "Si", "Si", "Yb", "Si", "Yb", "Si", "Si"], "cartesian_positions_angstrom": [[-3.42, 3.34, -13.216], [-1.145, -2.819, -12.899], [-2.358, -5.49, -12.121], [-0.846, -0.681, -11.966], [-2.561, 0.993, -11.578], [-4.872, 0.656, -11.486], [-3.596, -2.341, -10.964], [-5.285, 3.371, -10.014], [-5.051, 1.463, -9.768], [-2.527, 1.705, -9.765], [-5.035, -4.161, -9.79], [-2.499, -4.226, -9.74], [-2.494, -5.818, -9.632], [-3.764, 3.744, -8.944], [-3.776, 1.343, -8.92], [-3.815, -6.219, -8.928], [-3.77, -3.878, -8.914], [-6.297, 1.214, -8.908], [-3.344, -1.255, -8.874], [-6.47, -1.187, -8.814], [-1.679, -1.299, -8.83], [-6.296, -2.509, -8.105], [-3.701, 0.016, -8.064], [-3.732, -2.534, -8.059], [-1.31, 0.02, -8.063], [-6.193, 0.005, -7.996], [-1.346, -2.561, -7.977], [-3.804, 2.538, -7.968], [-3.782, -5.037, -7.93], [-5.026, -2.499, -7.185], [-0.025, -0.014, -7.168], [-4.976, -0.006, -7.138], [-5.065, 2.52, -7.118], [-2.512, 0.053, -7.105], [-2.534, 2.528, -7.08], [-2.514, -5.044, -7.08], [-2.539, -2.572, -7.076], [-5.013, -1.262, -6.257], [-5.053, 3.778, -6.246], [-5.038, -3.758, -6.24], [-5.026, 1.258, -6.232], [-2.514, -6.31, -6.238], [-2.527, -1.257, -6.228], [-2.522, 1.272, -6.203], [-2.518, -3.794, -6.194], [-6.284, -1.268, -5.355], [-6.3, -3.763, -5.354], [-1.267, -1.254, -5.346], [-3.776, -1.26, -5.343], [-6.286, 1.246, -5.332], [-3.785, -3.778, -5.329], [-3.776, -6.296, -5.333], [-3.78, 1.266, -5.33], [-1.255, -2.52, -4.454], [-6.293, -2.518, -4.457], [-3.778, 2.526, -4.454], [-1.26, -0.002, -4.45], [-6.291, -0.007, -4.452], [-3.78, 0.001, -4.451], [-3.777, -2.516, -4.449], [-3.779, -5.038, -4.447], [-2.518, -5.036, -3.561], [-2.518, -2.518, -3.561], [-2.518, 0.0, -3.561], [-5.036, -2.518, -3.561], [-5.036, 0.0, -3.561], [-5.036, 2.518, -3.561], [-2.518, -7.553, -3.561], [-5.036, -5.036, -3.561], [-2.518, -3.777, -2.67], [-2.518, -1.259, -2.67], [-2.518, 1.259, -2.67], [-5.036, -1.259, -2.67], [-5.036, 1.259, -2.67], [-5.036, 3.777, -2.67], [-2.518, -6.294, -2.67], [-5.036, -3.777, -2.67], [-6.294, -1.259, -1.78], [-6.294, 1.259, -1.78], [-1.259, -1.259, -1.78], [-3.777, -3.777, -1.78], [-3.777, -1.259, -1.78], [-3.777, 1.259, -1.78], [-6.294, -3.777, -1.78], [-1.259, 1.259, -1.78], [-6.294, 0.0, -0.89], [-1.259, -2.518, -0.89], [-1.259, 0.0, -0.89], [-3.777, -2.518, -0.89], [-3.777, 0.0, -0.89], [-3.777, 2.518, -0.89], [-6.294, -2.518, -0.89], [-3.777, -5.036, -0.89], [-5.036, -2.518, 0.0], [-5.036, 0.0, 0.0], [-5.036, 2.518, 0.0], [-2.518, -5.036, 0.0], [-2.518, -2.518, 0.0], [-2.518, 0.0, 0.0], [-5.036, -5.036, 0.0], [-2.518, -7.553, 0.0], [-5.036, -1.259, 0.89], [-5.036, 1.259, 0.89], [-5.036, 3.777, 0.89], [-2.518, -3.777, 0.89], [-2.518, -1.259, 0.89], [-2.518, 1.259, 0.89], [-5.036, -3.777, 0.89], [-2.518, -6.294, 0.89], [-3.777, -3.777, 1.78], [-3.777, -1.259, 1.78], [-3.777, 1.259, 1.78], [-6.294, -1.259, 1.78], [-6.294, 1.259, 1.78], [-1.259, -1.259, 1.78], [-1.259, 1.259, 1.78], [-6.294, -3.777, 1.78], [-3.777, -2.518, 2.67], [-3.777, 0.0, 2.67], [-3.777, 2.518, 2.67], [-6.294, 0.0, 2.67], [-1.259, -2.518, 2.67], [-1.259, 0.0, 2.67], [-3.777, -5.036, 2.67], [-6.294, -2.518, 2.67], [-2.518, -5.036, 3.561], [-2.518, -2.518, 3.561], [-2.518, 0.0, 3.561], [-5.036, -2.518, 3.561], [-5.036, 0.0, 3.561], [-5.036, 2.518, 3.561], [-2.518, -7.553, 3.561], [-5.036, -5.036, 3.561], [-2.517, -1.256, 4.449], [-5.041, 3.772, 4.45], [-5.042, 1.26, 4.453], [-2.519, -6.295, 4.448], [-2.52, -3.777, 4.45], [-2.52, 1.258, 4.45], [-5.038, -1.26, 4.452], [-5.038, -3.776, 4.45], [-3.784, 3.776, 5.332], [-3.769, -1.254, 5.336], [-6.306, -1.25, 5.339], [-3.78, 1.258, 5.334], [-3.771, -3.782, 5.338], [-1.271, -3.769, 5.349], [-1.254, 1.253, 5.341], [-1.262, -1.256, 5.347], [-6.309, -2.509, 6.209], [-3.781, 2.513, 6.218], [-3.781, 0.001, 6.224], [-3.764, -2.517, 6.216], [-3.768, -5.047, 6.232], [-6.307, 0.013, 6.238], [-1.258, -0.005, 6.241], [-1.271, -2.51, 6.248], [-5.033, -2.506, 7.053], [-2.509, 2.494, 7.092], [-5.045, 0.018, 7.107], [-2.522, -0.034, 7.121], [-5.044, 2.536, 7.116], [-2.522, -7.538, 7.145], [-2.521, -5.024, 7.167], [-2.524, -2.525, 7.179], [-5.03, -3.761, 7.891], [-5.048, -1.26, 7.94], [-2.525, 1.178, 7.994], [-5.032, 1.308, 7.999], [-5.031, 3.786, 8.014], [-2.536, -1.265, 8.071], [-2.516, -6.257, 8.067], [-2.523, -3.794, 8.104], [-6.212, -3.768, 8.787], [-3.78, 1.251, 8.869], [-3.874, -1.265, 8.906], [-3.877, -3.772, 8.916], [-6.226, -1.248, 8.91], [-1.294, 1.262, 8.958], [-1.255, -1.255, 8.976], [-6.232, 1.247, 9.0], [-3.39, 2.537, 9.633], [-4.29, -5.01, 9.712], [-6.15, -2.549, 9.662], [-4.155, 0.002, 9.742], [-4.084, -2.52, 9.762], [-5.863, -0.025, 9.838], [-1.218, -2.514, 9.87], [-1.161, -0.008, 9.902], [-7.271, -2.728, 10.7], [-4.676, 2.881, 10.956], [-2.843, -0.081, 11.153], [-2.658, -2.538, 11.165], [-3.028, -5.632, 11.531], [-5.319, -2.592, 12.153], [-3.408, 1.851, 12.688], [-1.072, -3.961, 13.44], [-2.281, -6.753, 14.072], [-2.522, -0.329, 14.353], [-3.638, -3.091, 14.96], [-5.271, -1.351, 15.075], [-3.834, 3.373, 15.477], [-1.597, -2.758, 16.078], [-4.841, 0.642, 16.24], [-2.655, -5.495, 16.705], [-1.353, -0.686, 17.153], [-4.056, -1.899, 17.78], [-5.226, -4.748, 18.22], [-6.828, -2.965, 18.247], [-5.512, 1.856, 18.861], [-3.218, -4.37, 19.413], [-6.507, -0.98, 19.495], [-1.8, 0.38, 19.908], [-2.865, -2.34, 20.546], [-5.701, -3.475, 20.968], [-4.379, 1.202, 21.549], [-0.854, -1.947, 21.711]]}}], "notes_on_the_results": {"notes": ["the relaxation of cell 1 stopped before it had settled, so those values aren't a fully relaxed interface's", "the learned potential has this contact's own cell up to 6% from r²SCAN's, so its choice of cells is less sure"]}, "run_times": ["structure search with the learned potential PET-MAD (217 atoms): 1,053 s on 16 vCPUs (AMD EPYC).", "r²SCAN relaxation in our DFT code (217 atoms): 4,076 s on 16 vCPUs (AMD EPYC).", "r²SCAN single point in our DFT code (217 atoms): 1,333 s on 16 vCPUs (AMD EPYC).", "r²SCAN relaxation of the bulk contact, strained and unstrained, in our DFT code (8 atoms): 187 s on 4 vCPUs (AMD EPYC)."]}